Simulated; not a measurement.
{"formula": "CoSb2O6", "space_group": "P4_2/mnm", "property": "sound speeds, the Debye temperature, and rough estimates of the thermal conductivity", "method": {"name": "Christoffel's equation for sound, starting from the crystal as relaxed in revPBE", "program": "dft", "run_in": "revPBE", "by_quantity": ["Debye temperature, longitudinal speed of sound, transverse speed of sound: revPBE, from the elastic constants"], "in_general": "The elastic constants, from strained cells in the ground state's own method, give the speeds and the Debye temperature. Cahill's model gives the conductivity of a glass, and Slack's formula a rough one for the crystal, with no scattering calculated and the anharmonicity guessed from Poisson's ratio. In our test on 51 measured crystals, with r²SCAN's elastic constants, Slack's was typically off by a factor of 2.6, either way. The ground state's own program gives the stresses. Our own scripts fit the elastic constants to them, and apply the published formulas.", "caveats": ["The ground state's runs didn't search the filling of the open d or f shell, so a state of lower energy, perhaps with a gap, may have been missed."]}, "structure": {"cell": {"a": 4.762, "c": 9.498}, "sites": [["Co", "2a", 0, 0, 0], ["Sb", "4e", 0, 0, 0.3322], ["O", "4f", 0.308, 0.308, 0], ["O", "8j", 0.3041, 0.3041, 0.3298]], "relaxed_in": "revPBE", "starting_structure": "a measured one from the Crystallography Open Database"}, "values": {"longitudinal_sound_speed_of_a_polycrystal_in_km/s": 6.53, "shear_sound_speed_of_a_polycrystal_in_km/s": 3.62, "Debye_mean_of_the_sound_speeds_in_km/s": 3.96, "highest_sound_speed_in_any_direction_in_km/s": 7.4, "lowest_sound_speed_in_any_direction_in_km/s": 2.58, "acoustic_impedance_of_a_polycrystal_in_MRayl": 40.1, "Debye_temperature_from_the_elastic_constants_in_K": 516, "least_lattice_thermal_conductivity_at_300_K_by_Cahill's_model_in_W/(m_K)": 1.21, "lattice_thermal_conductivity_at_300_K_by_Slack's_formula_in_W/(m_K)": null}, "notes_on_the_results": {"notes": ["Sound, from the elastic constants by the DFT code's revPBE: in a polycrystal 6.53 km/s lengthwise and 3.62 in shear, from a bulk modulus of 154 GPa, a shear modulus of 80.5 GPa and a density of 6.14 g/cm³. Its acoustic impedance is 40.1 MRayl.", "The three waves' speeds in km/s are 5.72, 4.92 and 3.57 along a; 7.40, 3.57 and 3.57 along c. Over all directions they range from 2.58 to 7.40.", "Debye temperature: 516 K, from a mean speed of 3.96 km/s, which is over the single crystal's directions and weights the slowest waves most.", "Cahill's model gives 1.21 W/(m K) at 300 K for the conductivity that its lattice would have as a glass, which is roughly the least that it could have.", "In revPBE it is a metal, whose electrons carry and scatter heat, so Slack's estimate is left out."]}, "run_times": {"this_calculation": ["revPBE relaxation in a fixed cell for the elastic constants, 7 runs (36 atoms, 396 k-points, spin-polarised): from 4.9 min (5 steps) to 33 min (7 steps) on 16 vCPUs, summing to 2.2 h."]}}